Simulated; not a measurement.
{"formula": "Ca2CuFeO3Se", "space_group": "P4/nmm", "property": "surface energy and band edges", "of": {"face": "(0 0 1)", "termination": "half a plane of Cu, with Se at 1.59 Å beneath it as cut"}, "method": {"name": "r²SCAN on a slab, with HSE06 for the band edges that are marked so", "program": "dft", "known_error": "Magnets with a gap are untested, and on ten faces of other crystals ionisation energies were on average 0.8 eV too low in r²SCAN and 0.4 eV off in HSE06, and up to 1.7 and 1.1 too low."}, "notes": ["The slab was started in the crystal's magnetic order, and no other was tried at the face.", "The moments are sizes, for each element's outermost atoms, however deep those lie. Each is within a sphere whose radius is about 0.4 of its atom's shortest bond, so a change in that bond at the face changes the value by that alone.", "The cut leaves half of one plane on each side, and a face that ends in a whole plane can have very different values.", "The cut breaks 27.2 Cu–Se (2.49 Å) bonds per nm², besides 13.6 Cu–Cu (2.71 Å) contacts, for the two new faces together.", "The slab's atoms weren't shaken in DFT, so any distortion that orders the orbitals at the face may have been missed. In our tests with a U on six faces whose ions have a choice of orbitals, shaking lowered two surface energies, by 12 and 23%.", "The slab is bare and stoichiometric. A learned potential (PET-OMat) chose its cut and starting positions, from which r²SCAN relaxed it, with its middle held. A reconstruction may have been missed.", "The remaining notes are on the crystal's structure and ground state.", "r²SCAN can choose the wrong magnetic order, or give one to a crystal that really has none."], "caution": "Some of these results are doubtful; see the notes after them.", "structure": {"origin_choice": 2, "cell": {"a": 3.835, "c": 15.341}, "sites": [["Ca", "2c", 0.25, 0.25, 0.199], ["Ca", "2c", 0.25, 0.25, 0.4158], ["Cu", "2a", 0.75, 0.25, 0], ["Fe", "2c", 0.25, 0.25, 0.6836], ["O", "2c", 0.25, 0.25, 0.5608], ["O", "4f", 0.75, 0.25, 0.2947], ["Se", "2c", 0.25, 0.25, 0.896]], "relaxed_in": "r²SCAN", "starting_structure": "a calculated one from the Open Quantum Materials Database", "slab": {"atoms": 64, "thickness_A": 30.7, "surface_cell": {"a": 5.42, "b": 5.42, "gamma": 90.0}}}, "values": {"surface_energy_J_per_m2": 0.91, "ionisation_energy_eV": 5.14, "electron_affinity_eV": 4.36, "ionisation_energy_hse06_eV": 5.63, "electron_affinity_hse06_eV": 3.44, "gap_at_face_eV": 0.79, "tensile_surface_stress_averaged_over_directions_N_per_m": -1.0, "outer_atoms_move_out_from_slab_middle_A": {"Cu": -0.76}, "moment_within_spheres_of_topmost_atoms_μB": {"Fe": 3.6}, "their_moment_within_spheres_in_the_crystal_μB": {"Fe": 3.6}}, "ground_state": {"method": "r²SCAN", "program": "dft", "energy_above_hull_meV_per_atom": 11, "magnetic_order": "antiferromagnetic"}, "notes_on_the_results": {"notes": ["Relaxed in a learned potential, the crystal itself gains a little by distorting, which may have lowered this surface energy by up to 0.04 J/m².", "The surface stress isn't converged with thickness: a thinner slab gives -1.4 N/m.", "The remaining notes are on the crystal's structure and ground state.", "Without a U, the gap in r²SCAN of a compound with moments on an open d shell can be several times too narrow."]}, "run_times": {"this_property": ["The learned potential PET-OMat, first guess at the structure, which DFT may not use (32 atoms): 9 s on 4 vCPUs (AMD EPYC).", "The learned potential PET-OMat, screening and relaxations of candidate slabs, 4 runs: from 2.4 min (at most 96 atoms, 1 face) to 5.9 min (at most 96 atoms, 7 faces) on 16 vCPUs, summing to 17 min.", "r²SCAN relaxation in a fixed cell, 6 runs (spin-polarised, cell with vacuum): from 52 s (32 atoms, 25 k-points, 5 steps) to 7.6 min (160 atoms, 6 k-points, 6 steps) on 16 vCPUs, summing to 28 min.", "r²SCAN relaxation in a fixed cell (160 atoms, 15 k-points, spin-polarised, cell with vacuum, 8 steps): 15 min on 32 vCPUs (AMD EPYC).", "r²SCAN single point, 10 runs (spin-polarised): from 48 s (32 atoms, 72 k-points) to 11 min (96 atoms, 32 k-points, cell with vacuum) on 16 vCPUs, summing to 44 min.", "r²SCAN single point (160 atoms, 32 k-points, spin-polarised, cell with vacuum): 18 min on 32 vCPUs (Intel Xeon).", "r²SCAN single point (32 atoms, 9 k-points, spin-polarised, cell with vacuum): 66 s on 4 vCPUs (AMD EPYC).", "r²SCAN single point with band energies (160 atoms, 32 k-points, bands at 17 k-points, spin-polarised, cell with vacuum): 31 min on 32 vCPUs (Intel Xeon).", "r²SCAN single point with band energies (32 atoms, 16 k-points, bands at 1 k-point, spin-polarised): 50 s on 4 vCPUs (AMD EPYC).", "r²SCAN single point with band energies, 3 runs (spin-polarised): from 27 s (32 atoms, 50 k-points, bands at 1 k-point) to 15 min (160 atoms, 8 k-points, bands at 17 k-points, cell with vacuum) on 16 vCPUs (AMD EPYC), summing to 25 min.", "HSE06 single point with band energies (32 atoms, 16 k-points, bands at 3 k-points, spin-polarised): 53 s on 32 vCPUs (AMD EPYC).", "HSE06 single point, 2 runs (96 atoms, 6 k-points, spin-polarised, cell with vacuum): 10 to 23 min each on 32 vCPUs.", "HSE06 single point (32 atoms, 9 k-points, spin-polarised, cell with vacuum): 2.2 min on 16 vCPUs (AMD EPYC).", "Together these used 83 vCPU-hours.", "These runs were for 3 cuts of its faces together."]}}